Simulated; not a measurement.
{"formula": "C13H15N3O2", "space_group": "P2_1/m", "property": "refractive index and optical absorption", "method": {"name": "r²SCAN+rVV10 by independent particles, moved to HSE06's gap, without excitons, local fields, phonons or spin–orbit coupling", "program": "dft", "known_error": "In our tests on three crystals of molecules or rare-gas atoms the refractive index was 6 to 9% too high, partly because their relaxed cells are denser than the measured ones."}, "notes": ["Local fields, which are strong in a molecule or a molecular ion, would lower the index most along its bonds, and can halve the birefringence, though they hardly changed a carbonate's.", "The onsets rest on HSE06's gap, which is too narrow in such crystals, and leave out excitons, which lower a real edge and so take back much of that error, or reverse it. In our two tests, that gap lay 0.3 and 0.4 eV above the measured edge of absorption.", "Coordinates of k are in the reciprocal axes of the conventional cell."], "caution": "The crystal's structure or ground state is in some doubt; see the notes after the results.", "structure": {"cell": {"a": 8.341, "b": 6.548, "c": 10.625, "beta": 101.81}, "sites": [["C", "2e", 0.0289, 0.25, 0.3454], ["C", "2e", 0.0464, 0.25, 0.5757], ["C", "2e", 0.12, 0.25, 0.4695], ["C", "2e", 0.177, 0.25, 0.6934], ["C", "2e", 0.3, 0.25, 0.5151], ["C", "2e", 0.7846, 0.25, 0.4364], ["C", "2e", 0.8587, 0.25, 0.3299], ["C", "2e", 0.878, 0.25, 0.5612], ["C", "2e", 0.8971, 0.25, 0.0227], ["C", "4f", 0.3098, 0.5674, 0.1216], ["C", "4f", 0.4866, 0.5641, 0.1932], ["H", "2e", 0.0887, 0.25, 0.2641], ["H", "2e", 0.6526, 0.25, 0.4243], ["H", "2e", 0.7825, 0.25, 0.234], ["H", "2e", 0.8189, 0.25, 0.643], ["H", "2e", 0.9799, 0.25, 0.9542], ["H", "4f", 0.0778, 0.6138, 0.9171], ["H", "4f", 0.2286, 0.5578, 0.1917], ["H", "4f", 0.2859, 0.0665, 0.0589], ["H", "4f", 0.4314, 0.0519, 0.8752], ["H", "4f", 0.4946, 0.5665, 0.7417], ["O", "2e", 0.1649, 0.25, 0.8053], ["O", "2e", 0.4054, 0.25, 0.4521], ["N", "2e", 0.3256, 0.25, 0.6502], ["N", "2e", 0.4818, 0.25, 0.7283], ["N", "2e", 0.7257, 0.25, 0.9577]], "relaxed_in": "r²SCAN+rVV10", "starting_structure": "a measured one from the Crystallography Open Database"}, "values": {"refractive_index_at_long_wavelengths": 1.74, "electronic_permittivity": 3.02, "refractive_index_at_589_nm": 1.78, "refractive_index_at_589_nm_by_polarisation": {"along b": 1.57, "at 27° from a": 1.86, "at 15° from c": 1.89}, "birefringence_at_long_wavelengths": 0.285, "birefringence_at_589_nm": 0.322, "abbe_number": null, "onset_of_direct_absorption_at_1_per_μm_eV": 4.2, "onset_above_band_gap_eV": 1.49, "onset_of_direct_absorption_at_10_per_μm_eV": 4.68, "direct_absorption_at_589_nm_per_μm": 0, "efficiency_of_an_ideal_solar_cell_0.5_μm_thick_by_direct_absorption_percent": 0.8}, "ground_state": {"method": "r²SCAN+rVV10", "program": "dft", "energy_above_hull_meV_per_atom": 215, "magnetic_order": "none"}, "notes_on_the_results": {"notes": ["Every transition is moved up by 1.04 eV, which makes the least direct gap 2.71 eV, as in HSE06. That is also its band gap.", "The transition across r²SCAN+rVV10's least direct gap, at the zone-boundary point k = (0.5, 0, −0.5), is forbidden or nearly so: its Kane energy 2|p|²/m is under 0.01 eV. The first transition at that point whose mean Kane energy is 1 eV or more lies 2.27 eV higher.", "Direct absorption that is under 1 per μm, but can still matter in a thick piece, begins at the least direct gap of 2.71 eV.", "Some polarisation reaches 1 per μm at 4.03 eV, and at 4.61 eV all of them do, a spread of 0.58 eV. The first polarisation lies along b and the last at 39° from c, 90° apart. In between, the strongest absorption falls back to 0.96 per μm, at 4.17 eV.", "Up to 10 eV, the mean ε₂, smoothed by 0.1 eV, has peaks of 3.7 at 5.3 eV, 2.4 at 6.2 eV, 1.2 at 8.0 eV and 1.4 at 8.5 eV.", "The mean index rises by 0.0316 from 656 to 486 nm, for an Abbe number of 24.6, which doesn't count, since the crystal absorbs at or near those wavelengths.", "Sunlight (AM1.5G) offers 3.9 mA/cm² above the band gap of 2.71 eV, of which a film 500 nm thick on a mirror, with no reflection at its front, absorbs 0.4. With only the radiative loss of a perfect absorber with that gap, a film's efficiency would be 0.8%.", "The remaining notes are on the crystal's structure and ground state.", "Its volume ends 7% smaller than in the measured structure from which it began. The calculation leaves out thermal and zero-point expansion.", "In our tests on crystals of molecules, so narrow a gap in r²SCAN+rVV10 was typically 25 to 40% narrower than HSE06's, which may itself be too narrow."]}, "run_times": {"this_property": ["HSE06 single point with band energies (66 atoms, 18 k-points, bands at 6 k-points): 37 s on 32 vCPUs (Intel Xeon).", "r²SCAN+rVV10 single point with independent-particle optics (66 atoms, 36 k-points, 18-point k-mesh for the optics, 241 bands, k·p interpolation between the k-points): 63 s on 16 vCPUs (Intel Xeon).", "r²SCAN+rVV10 single point with independent-particle optics (66 atoms, 36 k-points, 1 k-point for the optics, 83 empty bands): 45 s on 16 vCPUs (Intel Xeon).", "Together these used 49 vCPU-minutes."]}}